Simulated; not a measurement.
{"formula": "Y4InSnO", "space_group": "Cmcm", "property": "orbital make-up of the electronic states", "method": {"name": "r²SCAN, with Löwdin's projections of the states", "program": "our DFT code", "known_error": "In our tests on 61 crystals, our DFT code and VASP agreed within 0.05 eV on a centre and 1 point on a share nine times in ten, but another choice of orbitals often changes a share by 10 to 60% of itself, and typically moves a centre by 0.1 eV, or by 0.3 for an early metal's d and 0.7 for a metal's p."}, "notes": ["Our DFT code projects the states on free atoms' orbitals, made orthogonal by Löwdin's method, and our own script averages over energy, so counts and shares are approximate.", "A shell's centre is the mean energy of the middle 80% of its filled states, over all its element's atoms, and its marks are the means around their 10% and 90% points. Its count includes its share of the bonds, so a formally empty shell has one too.", "What a shell has below the lowest energy that is counted, as in the 2s bands of N, O and F, is left out, so its count can be short.", "Energies are from the Fermi level, and states are counted down to −12 eV, or −17 for In 5s and Sn 5s. A shell may have gaps between its marks, so its centre is a mean and needn't be a level. Weight in a distant band can pull a mark far out, and the centre too.", "Densities of states are of both spins, and are converged to about 5%, except beside narrow peaks and in dips. Those at the Fermi level are averaged over about 0.1 eV, so beside a steep edge they take in its tail.", "The rest of the states lies in shells that aren't named, such as most elements' outer s, or in no orbital, as between the atoms. Most metals' empty p shells aren't projected on, so their neighbours' counts and shares take in part of that weight.", "The d shell of Y is wide enough to take in part of the neighbours' states, so its weight in the filled states and at the Fermi level can be too high.", "These states are calculated without spin–orbit coupling, which would split In 5p and Sn 5p."], "caution": "The crystal's structure or ground state is in some doubt; see the notes after the results.", "values": {"filled_shells": {"Y 4d": {"electrons_per_atom": 1.8, "centre_eV": -2.3, "lower_mark_eV": -6.5, "upper_mark_eV": -0.3}, "In 5s": {"electrons_per_atom": 1.2, "centre_eV": -5.79, "lower_mark_eV": -6.3, "upper_mark_eV": -4.2}, "In 5p": {"electrons_per_atom": 2.7, "centre_eV": -1.55, "lower_mark_eV": -3.1, "upper_mark_eV": -0.7}, "Sn 5s": {"electrons_per_atom": 1.4, "centre_eV": -7.64, "lower_mark_eV": -8.0, "upper_mark_eV": -5.8}, "Sn 5p": {"electrons_per_atom": 3.3, "centre_eV": -2.19, "lower_mark_eV": -3.2, "upper_mark_eV": -1.2}, "O 2p": {"electrons_per_atom": 4.9, "centre_eV": -6.08, "lower_mark_eV": -6.9, "upper_mark_eV": -5.2}}, "states_at_the_fermi_level_per_eV_per_atom": 0.61, "mean_states_per_eV_per_atom_in_ranges_from_the_fermi_level": {"−1.5 to 0 eV": 0.6, "−0.3 to 0 eV": 0.41, "0 to 0.3 eV": 0.53, "0 to 1.5 eV": 0.76}, "shares_at_the_fermi_level_percent": {"Y 4d": 88, "In 5p": 4, "Sn 5p": 2, "O 2p": 1, "the rest": 6}, "states_at_the_fermi_level_per_eV_per_atom_of_its_element": {"Y 4d": 0.93, "In 5s": 0.009, "In 5p": 0.16, "Sn 5s": 0.005, "Sn 5p": 0.075, "O 2p": 0.036}}, "structure": {"cell": {"a": 6.465, "b": 16.845, "c": 6.459}, "sites": [["Y", "4c", 0, 0.0705, 0.25], ["Y", "4c", 0, 0.4182, 0.25], ["Y", "8d", 0.25, 0.25, 0], ["In", "4c", 0, 0.8862, 0.25], ["Sn", "4c", 0, 0.611, 0.25], ["O", "4c", 0, 0.2696, 0.25]], "relaxed_in": "r²SCAN", "starting_structure": "a calculated one from the Alexandria database"}, "ground_state": {"method": "r²SCAN", "program": "our DFT code", "energy_above_hull_meV_per_atom": 76, "magnetic_order": "ferromagnetic"}, "notes_on_the_results": {"notes": ["Within 1.5 eV of the Fermi level the density of states, per eV and atom and averaged over about 0.1 eV, is highest (1.19) at −1.25 eV. It stays above half of that from −1.58 to −1.02 eV, which reaches beyond those 1.5 eV. Within 1.5 eV of the Fermi level it is lowest (0.18) at −0.35 eV.", "The remaining notes are on the crystal's structure and ground state.", "DFT often gives a metal weak moments that the real one lacks, so this one's may not be real."]}, "run_times": {"this_property": ["Our DFT code, r²SCAN single point with density of states (14 atoms, 6×6×6 k-mesh, 1,210-point k-mesh for the density of states, spin-polarised): 3.4 min on 16 vCPUs (Intel Xeon)."]}}